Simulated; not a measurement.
{"formula": "Na2ZnF5", "space_group": "Immm", "property": "optical response and colour of a metal", "method": {"name": "r²SCAN", "program": "dft", "known_error": "In our tests on 21 metals, its reflectance near 633 nm missed the measured one by 4 percentage points in the median, but by 19 to 28 in copper, TiN and AuAl₂, and in an earlier test by 38 in VN."}, "notes": ["The spectrum is that of independent particles, without local fields or spin–orbit coupling. The free electrons' damping isn't calculated, but taken as 0.1 eV. The transitions between bands are smeared by 0.1 eV, and their lifetimes, which would smooth peaks and dips, are left out.", "A reflectance is a flat surface's at normal incidence, and the colour is that of its mirror reflection in daylight. They and ε are means over polarisations. The film is free-standing and has that mean ε, and the sunlight is AM1.5G. The sphere is far smaller than the wavelength, and a value for a range is a mean over photon energy. The dip is the lowest clear local minimum from 390 to 750 nm, and its place is only rough.", "These are the figures of the magnetic order that is given, and can change much with that order. The plasma energy and colour can be far off if the moments are false.", "The lowest plasmon is taken as the first energy at which ε₁ rises through zero with an ε₂ under 2, or under 5 if that zero is sharp. The strongest peak of energy loss can lie far higher.", "The remaining notes are on the crystal's structure and ground state.", "Without a U, r²SCAN can turn an insulating oxide or halide with moments into a metal.", "r²SCAN can give a metal moments that are too large, or that the real one lacks, and can choose the wrong order."], "caution": "The crystal's structure or ground state is in some doubt; see the notes after the results.", "values": {"unscreened_plasma_energy_of_free_electrons_eV": 1.69, "least_unscreened_plasma_energy_over_polarisations_eV": 0.23, "polarisation_of_plasmon_and_onset": "along a", "lowest_plasmon_eV": 1.66, "interband_onset_eV": null, "width_of_clear_window_above_plasmon_eV": 13.35, "reflectance_percent": {"450 nm": 10, "550 nm": 3, "633 nm": 8, "650 nm": 10}, "permittivity_at_633_nm": {"ε1": 0.58, "ε2": 1.0}, "dip_in_reflectance": {"wavelength_nm": 560, "reflectance_percent": 3}, "interband_ε2": {"0.5 eV": 0.37, "0.75 eV": 0.28, "1 eV": 3.3, "1.25 eV": 3.0, "1.5 eV": 1.2, "2 eV": 0.88, "3 eV": 1.8, "5 eV": 0.01}, "colour_CIELAB": {"L*": 24, "a*": 22, "b*": -22, "C*": 31}, "sunlight_absorbed_by_an_opaque_piece_percent": 76, "daylight_through_a_10_nm_film_percent": 93, "width_of_hyperbolic_range_eV": 0.78, "absorption_of_a_small_sphere_in_water_um2_per_um3": {"400 to 700 nm": 11, "700 to 1350 nm": 22}, "mean_interband_ε2_from_800_to_2500_nm": 1.9}, "structure": {"cell": {"a": 3.841, "b": 5.293, "c": 10.201}, "sites": [["Na", "4i", 0, 0, 0.3227], ["Zn", "2a", 0, 0, 0], ["F", "2b", 0, 0.5, 0.5], ["F", "8l", 0, 0.2504, 0.1358]], "relaxed_in": "r²SCAN", "starting_structure": "a calculated one from the Alexandria database"}, "ground_state": {"method": "r²SCAN", "program": "dft", "energy_above_hull_meV_per_atom": 19, "magnetic_order": "ferromagnetic", "kind_of_order_is_decided_in_this_method": false}, "notes_on_the_results": {"notes": ["The free electrons' plasma energy is 1.69 eV (2.2 along a, 1.9 along b and 0.2 along c). The plasmon is given for light polarised along a, where the crystal conducts best. With the transitions between bands, the lowest plasmon lies at 1.66 eV, where that polarisation's ε₁ rises through zero and ε₂, with the free electrons' part, is 0.46. By axis, the lowest plasmons are: 1.66 eV along a, 0.78 eV along b and 1.40 eV along c.", "Up to 8 eV, the mean ε₂ of the transitions between bands has local peaks of 5.9 at 1.1 eV and 2.1 at 2.9 eV. For light polarised along a, the ε₂ of the transitions between bands is already over 1 at 0.3 eV, the lowest energy that is looked at, so no onset is given. But it falls under 1 higher up. Counting only energies below 5 eV, it stays there longest from 0.44 eV, and that stretch ends at 15.01 eV. It stays under 1 from the plasmon up to 15.01 eV, which is a clear window of 13.35 eV.", "At 633 nm, depending on the polarisation, it reflects 4% along a, 11% along b and 10% along c, a contrast of 7 points.", "Between 0.5 and 5 eV, a small sphere of it in water absorbs with its most prominent peak at 1.00 eV, where its cross-section for each volume is 52 μm² per μm³ and ε is −3.5 + 0.73i for the polarisation that absorbs most. The sphere's plasmon needs ε₁ near −3.5 and a small ε₂.", "From 0.3 eV, the lowest energy that is looked at, to 1.08 eV the crystal is hyperbolic: ε₁ is negative for one polarisation and positive for another, and in both larger in size than ε₂. The loss matters least at 0.79 eV, where ε is −7.2 + 1.1i along a, 0.30 + 1.5i along b and 5.8 + 0.18i along c. Its upper end is set by the positive ε₁, and just beyond it ε is 9.0 + 9.1i along c.", "The remaining notes are on the crystal's structure and ground state.", "The magnetic order is undecided, since the lowest states are too close to rank with confidence."]}, "run_times": {"this_property": ["r²SCAN single point with independent-particle optics (8 atoms, 960 k-points, 480-point k-mesh for the optics, 67 bands, k·p interpolation between the k-points, spin-polarised): 21 s on 16 vCPUs (AMD EPYC)."]}}